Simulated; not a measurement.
{"material": "amorphous Al₈₆Nb₉W₅ oxide", "family": "optical oxide films and glasses", "design": {"base": "Al", "second": "W", "second_percent": 5, "third": "Nb", "third_percent": 9, "fourth": null, "fourth_percent": 0}, "nominal_atomic_percent": {"Al": 32.27, "Nb": 3.38, "O": 62.48, "W": 1.88}, "method": "One cell of this glass, which learned potentials quenched from the melt and DFT then relaxed. One cell's values scatter about the glass's. Springs kept the hot anions from pairing. So fast a quench leaves more disorder than a real glass has, and the composition may really crystallise or unmix. VASP then calculated the cells in r²SCAN+rVV10 at one k-point, without spin. A cell counts as relaxed if no force is over 0.15 eV/Å. A learned potential proposes how the ions follow a strain or a field, and directions in which it slides are pinned. That can leave one cell's modulus a fifth too high. The moduli are Voigt's averages, an upper bound. Neighbours are counted within 1.32 times the cation's usual distance to its three nearest anions, and their means are over the cations. The mean bond length averages each kind of bond's median. The formation energy is from the elements' crystals and molecules, whose runs had their own cutoff and k-meshes, with no correction. The electrons' responses are plain r²SCAN's. The spectrum is of independent electrons on a finer mesh, with the empty bands raised by HSE06's shift. Tauc's line is fitted where α is 30,000 to 200,000 per cm, and no gap is given where it ends well below the cells' lowest transitions. The index is at 633 nm, from ε∞ in a finite field, with that spectrum's dispersion.", "check_against_measurements": {"summary": "Against measurements on dense films and bulk glasses of oxides and oxynitrides, this method's mean error, and its root-mean-square error in a change, were: density 1% low and 5% (45 cases); Young's modulus 18% low and 21% (29 cases); index 1% high and 3% (34 cases); dielectric constant κ 3% low and 37% (76 cases); Tauc gap 13% low and 23% (31 cases, and 1 with no value). Over amorphous materials of all sorts, they were 1% high and 2% for 50 bond lengths, and 1% high and 13% for 53 coordination numbers. No formation energy or thermal conductivity was compared.", "properties": {"density": {"bar": "met", "least_change_taken_as_resolved": "12%"}, "Young's modulus": {"bar": "missed, with an error in a change of 21% (23% among films), against a bar of 11% and 64% for predicting no change", "least_change_taken_as_resolved": "26%"}, "refractive index": {"bar": "missed, with an error in a change of 4.1% among films, against a bar of 3.5% and 19% for predicting no change", "least_change_taken_as_resolved": "7%"}, "dielectric constant κ": {"bar": "missed, with an error in a change of 37% (45% among films), against a bar of 15% and 90% for predicting no change", "least_change_taken_as_resolved": "57%"}, "Tauc gap": {"bar": "missed, with an error in a change of 23%, against a bar of 9% and 39% for predicting no change", "least_change_taken_as_resolved": "26%"}, "mean bond length": {"bar": "missed, with an error in a change of 2.7% among films, against a bar of 2% and 22% for predicting no change", "least_change_taken_as_resolved": "4%"}, "mean coordination number": {"bar": "missed, with an error in a change of 13% (15% among films), against a bar of 10% and 69% for predicting no change", "least_change_taken_as_resolved": "17%"}}}, "atoms_in_the_cell": {"Al": 33, "Nb": 3, "O": 63, "W": 2}, "density_g_per_cm3": 3.749, "youngs_modulus_gpa": 115.06, "mean_coordination": 4.684, "mean_bond_length_angstrom": 1.822, "formation_energy_ev_per_atom": -3.101, "static_dielectric_constant": 10.3, "refractive_index": 1.771, "tauc_gap_ev": 4.667, "bulk_modulus_gpa": 90.273, "shear_modulus_gpa": 44.681, "electronic_dielectric_constant": 3.058, "hse06_gap_between_levels_at_gamma_ev": 4.343, "failures": [], "structure_from_the_learned_potential": {"cubic_cell_side_angstrom": 10.417, "positions_angstrom": {"Al": [[4.101, 7.462, 1.79], [10.166, 1.211, 6.981], [3.951, 1.018, 8.043], [7.414, 5.106, 4.898], [3.021, 9.402, 3.635], [5.791, 10.16, 0.18], [2.183, 6.494, 7.718], [4.622, 5.046, 9.133], [3.852, 4.352, 1.587], [0.425, 10.211, 4.138], [3.619, 6.833, 4.933], [2.472, 2.88, 9.918], [2.2, 9.221, 6.66], [0.761, 3.534, 7.96], [1.285, 0.536, 1.615], [9.517, 7.177, 4.349], [0.697, 7.806, 1.753], [10.223, 2.213, 0.035], [0.591, 5.023, 2.403], [3.199, 9.104, 10.05], [6.424, 6.039, 2.115], [6.159, 3.095, 3.654], [3.862, 1.739, 3.446], [8.234, 9.455, 8.309], [8.608, 9.791, 5.658], [8.649, 9.797, 0.571], [1.797, 5.739, 0.021], [6.242, 8.161, 4.229], [0.864, 9.623, 8.988], [5.854, 3.103, 6.884], [6.94, 0.502, 3.212], [5.101, 10.312, 5.965], [8.975, 6.776, 0.349]], "Nb": [[2.143, 3.793, 5.375], [6.353, 7.27, 7.136], [9.611, 2.725, 3.668]], "O": [[2.654, 7.453, 6.286], [7.771, 2.092, 3.232], [0.513, 6.79, 8.292], [9.735, 8.878, 4.62], [8.308, 8.202, 7.0], [0.982, 4.042, 3.946], [9.891, 3.636, 2.088], [3.059, 5.988, 9.172], [9.409, 8.303, 1.208], [0.697, 2.664, 6.361], [6.6, 4.767, 3.286], [8.426, 6.78, 9.07], [1.848, 4.803, 7.056], [3.147, 2.292, 4.94], [9.625, 9.391, 9.354], [4.571, 8.832, 0.753], [0.251, 6.643, 3.127], [0.589, 1.321, 3.178], [4.36, 0.051, 9.466], [7.51, 5.726, 6.665], [3.105, 0.452, 2.568], [9.611, 4.495, 7.835], [6.247, 4.578, 9.956], [10.002, 6.414, 5.851], [5.528, 1.334, 3.91], [5.329, 1.428, 6.915], [3.307, 5.137, 4.788], [4.744, 5.834, 1.396], [2.31, 8.577, 8.532], [2.192, 4.906, 1.634], [3.576, 10.227, 6.839], [9.653, 0.859, 5.15], [4.686, 9.36, 4.503], [8.903, 4.085, 4.696], [0.785, 10.164, 7.295], [6.373, 3.618, 5.337], [3.227, 7.629, 3.376], [7.279, 2.87, 7.985], [7.224, 9.576, 9.719], [2.695, 2.139, 8.387], [7.218, 9.723, 4.52], [4.527, 3.188, 2.681], [10.36, 1.986, 8.665], [7.825, 5.981, 1.233], [2.355, 7.489, 0.845], [6.192, 1.664, 0.004], [1.725, 10.034, 0.064], [6.019, 9.11, 6.949], [1.912, 9.72, 4.957], [0.193, 6.133, 0.714], [5.367, 6.993, 5.447], [1.5, 2.104, 0.725], [5.774, 7.585, 2.681], [9.755, 0.735, 0.917], [7.753, 6.909, 4.33], [7.034, 10.192, 1.642], [8.708, 3.176, 10.406], [5.426, 6.71, 8.549], [4.769, 4.16, 7.658], [3.904, 3.754, 10.359], [8.514, 0.338, 7.184], [1.221, 4.133, 9.606], [1.118, 9.345, 2.588]], "W": [[9.352, 6.207, 7.541], [7.088, 3.047, 9.734]]}}, "structure_relaxed_by_dft": {"cubic_cell_side_angstrom": 10.407, "positions_angstrom": {"Al": [[4.101, 7.454, 1.785], [10.155, 1.21, 6.983], [3.951, 1.008, 8.032], [7.399, 5.108, 4.901], [3.014, 9.39, 3.626], [5.787, 10.155, 0.188], [2.183, 6.5, 7.717], [4.615, 5.047, 9.121], [3.849, 4.344, 1.582], [0.421, 10.198, 4.125], [3.615, 6.827, 4.923], [2.47, 2.869, 9.896], [2.197, 9.212, 6.65], [0.733, 3.547, 7.947], [1.29, 0.532, 1.608], [9.506, 7.173, 4.335], [0.701, 7.796, 1.743], [10.212, 2.222, 0.052], [0.59, 5.007, 2.406], [3.201, 9.09, 10.044], [6.413, 6.032, 2.105], [6.158, 3.095, 3.652], [3.866, 1.733, 3.437], [8.228, 9.437, 8.303], [8.594, 9.783, 5.652], [8.64, 9.787, 0.572], [1.791, 5.729, 0.02], [6.237, 8.155, 4.223], [0.867, 9.609, 8.982], [5.849, 3.093, 6.879], [6.944, 0.505, 3.21], [5.101, 10.297, 5.96], [8.961, 6.768, 0.348]], "Nb": [[2.155, 3.789, 5.38], [6.339, 7.262, 7.137], [9.618, 2.719, 3.702]], "O": [[2.646, 7.444, 6.274], [7.776, 2.098, 3.237], [0.512, 6.789, 8.295], [9.713, 8.876, 4.6], [8.316, 8.189, 6.988], [0.981, 4.049, 3.958], [9.905, 3.606, 2.097], [3.05, 5.975, 9.166], [9.398, 8.292, 1.215], [0.675, 2.668, 6.343], [6.582, 4.772, 3.286], [8.394, 6.787, 9.06], [1.833, 4.807, 7.051], [3.143, 2.277, 4.932], [9.619, 9.37, 9.35], [4.575, 8.826, 0.757], [0.252, 6.632, 3.121], [0.598, 1.313, 3.17], [4.36, 0.049, 9.457], [7.497, 5.724, 6.667], [3.111, 0.444, 2.558], [9.584, 4.501, 7.833], [6.234, 4.591, 9.948], [9.997, 6.423, 5.842], [5.534, 1.336, 3.907], [5.323, 1.423, 6.903], [3.317, 5.128, 4.78], [4.739, 5.826, 1.382], [2.311, 8.561, 8.52], [2.19, 4.898, 1.633], [3.579, 10.203, 6.836], [9.64, 0.863, 5.138], [4.675, 9.349, 4.499], [8.89, 4.105, 4.687], [0.781, 10.148, 7.289], [6.37, 3.617, 5.337], [3.216, 7.617, 3.367], [7.266, 2.852, 7.98], [7.217, 9.569, 9.709], [2.695, 2.13, 8.365], [7.204, 9.712, 4.519], [4.528, 3.183, 2.673], [10.345, 1.992, 8.66], [7.825, 5.963, 1.24], [2.356, 7.486, 0.838], [6.19, 1.662, 0.019], [1.731, 10.022, 0.063], [6.024, 9.106, 6.941], [1.905, 9.708, 4.95], [0.189, 6.127, 0.707], [5.36, 6.987, 5.446], [1.505, 2.097, 0.719], [5.768, 7.571, 2.679], [9.749, 0.733, 0.915], [7.743, 6.908, 4.34], [7.043, 10.177, 1.644], [8.71, 3.194, 10.396], [5.386, 6.722, 8.544], [4.768, 4.153, 7.65], [3.896, 3.749, 10.342], [8.511, 0.332, 7.179], [1.215, 4.125, 9.595], [1.119, 9.33, 2.583]], "W": [[9.343, 6.224, 7.533], [7.08, 3.055, 9.732]]}}, "run_times": ["melt and quench on the learned potential PET-MAD-S 1.6 (with VASP's single points, to correct its pressure), 6 runs (101 to 102 atoms): 5,245 to 10,788 s each on 4 vCPUs (AMD EPYC).", "r²SCAN+rVV10 relaxation in VASP, 6 runs (101 to 102 atoms): 240 to 647 s each on 16 vCPUs (AMD EPYC).", "r²SCAN response to a field in VASP, 4 runs (101 to 102 atoms): 1,058 to 2,208 s each on 16 vCPUs (AMD EPYC).", "r²SCAN+rVV10 force constants in VASP, 4 runs (101 to 102 atoms): 423 to 700 s each on 16 vCPUs (AMD EPYC, Intel Xeon).", "r²SCAN+rVV10 elastic constants in VASP, 6 runs (101 to 102 atoms): 622 to 1,693 s each on 16 vCPUs (AMD EPYC, Intel Xeon).", "HSE06 levels in VASP, 4 runs (101 to 102 atoms): 159 to 303 s each on 16 vCPUs (AMD EPYC, Intel Xeon).", "r²SCAN optical spectrum in VASP, 4 runs (101 to 102 atoms): 570 to 771 s each on 16 vCPUs (AMD EPYC)."]}